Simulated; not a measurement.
{"material": "amorphous SiO₂/largely crystalline HfO₂ with an oxide layer of 75% Ga and 25% Tl", "family": "dipole layers between amorphous silica and largely crystalline hafnia", "design": {"dopant": "Tl", "codopant": "Ga", "share": 75}, "added_cations_1e14_per_cm2": {"Ga": 5.44, "Tl": 1.81}, "method": "Learned potentials made this structure. NEP89 quenched the two films, and PET-MAD relaxed them, and then, with every mass set to 25 u, melted the middle of the stack at 5000 K, held it at 3200 K for 4.5 ps, cooled it to 1400 K in 9 ps and then to 100 K, and relaxed it. r²SCAN at 500 eV (PAW, Γ point, dipole correction) then relaxed it for up to 12 steps, towards 0.12 eV/Å. Atoms tagged 0 stayed where the potentials put them, and those tagged 2 moved as one body. The undoped stacks' and crystalline oxides' values were calculated beforehand in the DFT code, with the same PAW files. A threshold shift is the vacuum step of a blank, which is the same stack with a layer of HfO₂, less this stack's.", "check_against_measurements": "This method missed its check: for six elements, differences between mean shifts were 0.32 V off, where 0.25 was allowed and predicting no change gives 0.44. That supports a large change's direction, and not its size. The other quantities are unchecked. No measured shift was compared for Ga. No measured shift was compared for Tl.", "limits": "There is no silicon channel, gate metal or fixed charge, and the layer was put at the interface by hand. The potentials have no explicit long-range electrostatics. PET-MAD's energies favour large dipoles more than r²SCAN's do, so it probably exaggerates differences between layers. The slab's free faces can set its gap. The melt's height is fixed by an assumed volume for each oxide, which the added thickness mostly repeats.", "note": "This is one small glass. Its step scatters from glass to glass by 0.6 to 1.2 V, depending on the layer, so only the mean of many is a prediction. A state's shares are as the DFT code divides it among the atoms, and another division would give other shares.", "zero_of_the_shifts": "The blank only adds HfO₂ to HfO₂, which should shift nothing, yet its vacuum step lies 0.26 ± 0.05 V from that of the stack with no layer, for an unknown cause. So the zero of these shifts is unsure by about that much, and those from the blank were mostly more negative than the measured ones.", "threshold_shift_of_all_cells_V": {"mean": -0.435, "standard_error": 0.077, "cells": 125, "mean_from_the_stack_with_no_layer": -0.174}, "r2SCAN": {"vacuum_step_hafnia_less_silica_eV": -1.355, "slab_gap_eV": 4.005, "highest_filled_state_shares": {"O": 0.93, "Si": 0.01, "Hf": 0.03, "Ga": 0.01, "Tl": 0.02}, "lowest_empty_state_shares": {"O": 0.35, "Si": 0.01, "Hf": 0.16, "Ga": 0.03, "Tl": 0.45}, "threshold_shift_V": -0.322, "largest_force_left_eV_per_angstrom": 0.058, "dopants": {"Ga": {"effective_coordination_number": 3.95, "oxygen_bond_angstrom": 1.85, "share_of_its_oxygens_on_Si": 0.43, "share_of_its_oxygens_on_Hf": 0.57}, "Tl": {"effective_coordination_number": 4.84, "oxygen_bond_angstrom": 2.849, "share_of_its_oxygens_on_Si": 0.64, "share_of_its_oxygens_on_Hf": 0.36}}, "Si_O_Si_bridges": 43, "oxygens_on_one_Si": 10, "O_O_bonds": 0}, "structure_from_the_learned_potentials": {"cell_angstrom": [10.5, 10.5, 29.0], "elements": "O O O O Si O O Si Si Si O O Si O O O O Si Si O O O O O Si Si O Si O O O O O Si Si Si O Si Si Si Si O O O O O O Si O O O O O O O O O O Si Si Si O O Si O O Si O O O Si O O O Hf O O Hf O O O Hf O O Hf O Hf Hf O O O O Hf Hf Hf O O O Hf Hf O O O O O O O Hf Hf Hf Hf O O Hf Hf O O O O Hf O O Hf Hf O Hf O Hf O O O Hf O O O O O O Hf O O O O O O O Ga Ga O Ga O O Tl O O Ga O Ga Tl Ga O O", "tags": "010010111110011101101110100110101000000001110010011010100001000001101110212112121222212221121112211222222211111112221111121121121212121222221211111111111111111111", "positions_angstrom": [[6.782, 2.084, 7.61], [9.012, 8.326, 10.876], [2.41, 1.189, 8.407], [6.141, 0.869, 5.37], [0.95, 6.428, 12.32], [6.708, 7.78, 6.638], [4.205, 1.46, 14.373], [0.01, 0.846, 11.602], [10.464, 5.189, 9.893], [4.68, 10.479, 13.942], [3.296, 3.526, 12.875], [4.824, 8.987, 5.491], [7.979, 6.825, 7.056], [5.448, 2.478, 11.893], [4.596, 6.236, 9.887], [10.35, 7.45, 12.955], [10.348, 5.186, 8.292], [2.516, 0.386, 9.822], [8.346, 7.143, 9.979], [9.706, 1.882, 8.012], [1.448, 0.932, 10.888], [3.374, 9.628, 13.654], [0.837, 6.322, 10.684], [5.014, 4.557, 7.807], [5.293, 0.973, 11.282], [10.426, 5.354, 6.676], [1.465, 5.712, 6.225], [3.661, 2.986, 14.488], [2.191, 9.353, 9.416], [2.702, 5.34, 8.502], [8.941, 5.656, 10.307], [10.083, 3.88, 6.12], [8.606, 10.403, 16.093], [9.359, 0.531, 8.847], [7.016, 2.098, 5.997], [4.957, 0.007, 6.098], [5.346, 5.989, 5.548], [6.513, 0.741, 8.467], [1.21, 9.049, 8.13], [5.143, 7.518, 6.158], [9.977, 2.309, 6.466], [5.066, 7.677, 12.235], [10.245, 10.014, 12.452], [2.441, 6.808, 12.61], [9.336, 6.486, 6.181], [7.905, 10.429, 8.485], [3.893, 0.579, 10.612], [2.366, 6.455, 7.375], [0.948, 1.643, 6.131], [6.852, 7.006, 10.515], [6.296, 0.987, 10.036], [7.331, 5.355, 7.246], [8.164, 8.754, 13.477], [8.602, 1.874, 5.657], [3.919, 3.75, 10.25], [1.222, 7.476, 7.921], [6.362, 3.542, 5.597], [3.753, 7.246, 7.021], [2.174, 0.802, 6.811], [5.476, 6.556, 11.21], [5.979, 4.816, 6.527], [10.334, 9.829, 8.406], [5.356, 10.391, 7.696], [4.13, 4.898, 9.123], [1.809, 9.721, 6.783], [0.571, 5.016, 13.055], [4.513, 3.782, 11.772], [3.577, 0.885, 5.991], [9.397, 0.927, 10.418], [5.459, 5.076, 11.998], [9.396, 8.64, 12.429], [8.545, 7.534, 8.376], [7.634, 5.572, 21.803], [5.905, 3.909, 19.136], [2.382, 6.691, 22.1], [0.585, 9.879, 17.942], [2.472, 6.889, 19.987], [9.384, 1.44, 22.101], [6.523, 9.08, 18.052], [7.632, 8.098, 21.611], [5.912, 1.452, 19.861], [4.132, 4.108, 23.2], [4.124, 2.851, 21.617], [5.883, 8.064, 23.563], [2.382, 1.442, 22.101], [3.939, 1.676, 18.095], [5.884, 6.69, 22.095], [4.132, 9.357, 23.198], [2.385, 5.257, 23.63], [1.017, 1.945, 17.784], [2.296, 4.219, 19.763], [0.629, 8.098, 21.614], [5.684, 4.236, 16.905], [2.332, 0.411, 18.4], [4.058, 3.11, 19.481], [5.886, 5.256, 23.624], [0.631, 2.848, 21.619], [9.352, 4.213, 19.415], [8.055, 1.995, 16.076], [5.884, 1.44, 22.1], [9.383, 2.813, 23.572], [2.38, 8.065, 23.569], [5.883, 0.004, 23.626], [2.384, 0.006, 23.628], [4.132, 0.325, 21.808], [7.632, 2.848, 21.616], [2.277, 1.646, 20.007], [7.613, 7.832, 19.292], [7.745, 2.909, 19.332], [0.562, 3.006, 19.503], [4.002, 8.208, 19.516], [0.712, 4.527, 17.629], [6.004, 1.946, 16.625], [0.632, 9.353, 23.199], [7.633, 9.352, 23.197], [9.384, 0.003, 23.628], [3.825, 4.375, 17.767], [6.044, 6.169, 16.48], [5.783, 7.176, 19.95], [5.744, 0.581, 18.028], [9.468, 6.899, 20.032], [7.634, 0.323, 21.81], [2.354, 5.663, 18.325], [5.07, 7.882, 16.457], [9.382, 8.061, 23.566], [0.487, 8.393, 19.497], [0.703, 6.972, 18.095], [7.634, 4.106, 23.196], [3.784, 7.107, 17.843], [9.382, 5.255, 23.626], [4.084, 9.689, 17.923], [0.634, 4.105, 23.203], [2.307, 9.419, 19.778], [5.882, 2.816, 23.568], [3.94, 7.371, 15.084], [0.634, 0.322, 21.808], [0.635, 5.57, 21.81], [2.382, 2.815, 23.573], [9.385, 6.689, 22.097], [4.124, 8.1, 21.614], [9.495, 1.77, 20.003], [4.132, 5.574, 21.809], [9.726, 2.902, 15.611], [9.08, 9.275, 19.305], [0.462, 3.754, 10.433], [5.614, 0.056, 12.572], [9.27, 10.349, 17.827], [3.645, 7.853, 13.354], [8.303, 6.705, 17.784], [0.943, 3.526, 12.172], [7.954, 1.217, 18.105], [5.721, 9.712, 15.063], [8.444, 6.185, 15.301], [7.674, 3.726, 17.284], [4.824, 3.908, 15.103], [9.721, 5.753, 18.43], [10.494, 2.076, 12.652], [0.838, 3.126, 16.318], [8.071, 3.322, 12.668], [7.557, 10.106, 14.493], [2.255, 3.063, 15.236], [7.55, 1.415, 14.227]]}, "structure_after_r2SCAN": {"cell_angstrom": [10.5, 10.5, 29.0], "elements": "O O O O Si O O Si Si Si O O Si O O O O Si Si O O O O O Si Si O Si O O O O O Si Si Si O Si Si Si Si O O O O O O Si O O O O O O O O O O Si Si Si O O Si O O Si O O O Si O O O Hf O O Hf O O O Hf O O Hf O Hf Hf O O O O Hf Hf Hf O O O Hf Hf O O O O O O O Hf Hf Hf Hf O O Hf Hf O O O O Hf O O Hf Hf O Hf O Hf O O O Hf O O O O O O Hf O O O O O O O Ga Ga O Ga O O Tl O O Ga O Ga Tl Ga O O", "tags": "010010111110011101101110100110101000000001110010011010100001000001101110212112121222212221121112211222222211111112221111121121121212121222221211111111111111111111", "positions_angstrom": [[6.782, 2.084, 7.61], [9.016, 8.34, 10.832], [2.41, 1.189, 8.407], [6.141, 0.869, 5.37], [0.91, 6.423, 12.299], [6.708, 7.78, 6.638], [4.104, 1.51, 14.288], [0.054, 0.851, 11.596], [10.488, 5.18, 9.89], [4.616, 10.543, 13.856], [3.167, 3.517, 12.732], [4.824, 8.987, 5.491], [7.979, 6.825, 7.056], [5.404, 2.513, 11.893], [4.597, 6.25, 9.848], [10.292, 7.436, 12.924], [10.348, 5.186, 8.292], [2.539, 0.371, 9.805], [8.358, 7.13, 9.972], [9.706, 1.882, 8.012], [1.49, 0.912, 10.883], [3.31, 9.717, 13.504], [0.84, 6.34, 10.658], [5.014, 4.557, 7.807], [5.301, 1.02, 11.25], [10.426, 5.354, 6.676], [1.465, 5.712, 6.225], [3.566, 3.033, 14.374], [2.211, 9.339, 9.404], [2.702, 5.34, 8.502], [8.961, 5.647, 10.308], [10.083, 3.88, 6.12], [8.59, 10.536, 15.862], [9.359, 0.531, 8.847], [7.016, 2.098, 5.997], [4.957, 0.007, 6.098], [5.346, 5.989, 5.548], [6.513, 0.741, 8.467], [1.21, 9.049, 8.13], [5.143, 7.518, 6.158], [9.977, 2.309, 6.466], [5.019, 7.754, 12.122], [10.273, 10.008, 12.428], [2.396, 6.813, 12.603], [9.336, 6.486, 6.181], [7.905, 10.429, 8.485], [3.931, 0.582, 10.558], [2.366, 6.455, 7.375], [0.948, 1.643, 6.131], [6.87, 6.972, 10.521], [6.328, 1.059, 10.028], [7.331, 5.355, 7.246], [8.119, 8.801, 13.382], [8.602, 1.874, 5.657], [3.912, 3.737, 10.212], [1.222, 7.476, 7.921], [6.362, 3.542, 5.597], [3.753, 7.246, 7.021], [2.174, 0.802, 6.811], [5.46, 6.584, 11.173], [5.979, 4.816, 6.527], [10.334, 9.829, 8.406], [5.356, 10.391, 7.696], [4.13, 4.898, 9.123], [1.809, 9.721, 6.783], [0.544, 5.003, 13.006], [4.479, 3.808, 11.731], [3.577, 0.885, 5.991], [9.424, 0.934, 10.42], [5.381, 5.118, 11.986], [9.387, 8.658, 12.384], [8.545, 7.534, 8.376], [7.553, 5.659, 21.552], [5.824, 3.979, 18.91], [2.301, 6.778, 21.849], [0.498, 9.967, 17.721], [2.383, 6.977, 19.748], [9.303, 1.527, 21.85], [6.496, 9.171, 17.783], [7.551, 8.185, 21.36], [5.813, 1.516, 19.603], [4.051, 4.195, 22.949], [4.043, 2.938, 21.366], [5.802, 8.151, 23.312], [2.301, 1.53, 21.85], [3.856, 1.752, 17.816], [5.803, 6.777, 21.844], [4.051, 9.444, 22.947], [2.304, 5.344, 23.379], [0.906, 2.026, 17.541], [2.21, 4.303, 19.523], [0.548, 8.185, 21.363], [5.619, 4.321, 16.698], [2.256, 0.487, 18.145], [3.966, 3.173, 19.224], [5.805, 5.343, 23.372], [0.55, 2.936, 21.368], [9.278, 4.308, 19.181], [7.997, 2.1, 15.838], [5.802, 1.527, 21.849], [9.302, 2.9, 23.32], [2.299, 8.152, 23.318], [5.802, 0.091, 23.375], [2.303, 0.093, 23.376], [4.051, 0.412, 21.557], [7.551, 2.935, 21.365], [2.206, 1.726, 19.747], [7.551, 7.918, 19.037], [7.674, 3.009, 19.089], [0.479, 3.096, 19.262], [3.911, 8.294, 19.287], [0.621, 4.62, 17.404], [5.952, 2.064, 16.386], [0.551, 9.44, 22.947], [7.552, 9.44, 22.946], [9.302, 0.09, 23.377], [3.759, 4.454, 17.547], [5.993, 6.235, 16.278], [5.711, 7.286, 19.698], [5.675, 0.667, 17.761], [9.392, 6.98, 19.78], [7.552, 0.41, 21.558], [2.283, 5.747, 18.093], [5.052, 7.962, 16.304], [9.301, 8.148, 23.315], [0.413, 8.479, 19.248], [0.641, 7.064, 17.854], [7.553, 4.193, 22.945], [3.722, 7.176, 17.635], [9.301, 5.342, 23.374], [4.037, 9.76, 17.72], [0.552, 4.192, 22.952], [2.224, 9.509, 19.526], [5.801, 2.903, 23.317], [3.902, 7.495, 14.939], [0.552, 0.409, 21.557], [0.554, 5.657, 21.558], [2.3, 2.902, 23.322], [9.304, 6.776, 21.845], [4.043, 8.187, 21.363], [9.416, 1.857, 19.755], [4.051, 5.661, 21.558], [9.609, 3.098, 15.342], [9.002, 9.364, 19.081], [0.516, 3.762, 10.443], [5.612, 0.092, 12.531], [9.192, 10.449, 17.614], [3.588, 7.943, 13.221], [8.252, 6.809, 17.524], [1.1, 3.521, 12.168], [7.881, 1.315, 17.862], [5.662, 9.823, 14.98], [8.394, 6.157, 15.044], [7.613, 3.833, 17.07], [4.726, 3.999, 14.893], [9.654, 5.841, 18.168], [10.581, 2.09, 12.629], [0.702, 3.226, 16.103], [8.213, 3.376, 12.388], [7.492, 10.203, 14.31], [2.145, 3.14, 15.064], [7.514, 1.502, 13.999]]}, "run_times": ["melt and quench of 2 cells with the learned potential PET-MAD, 64 runs (162 atoms): 3,101 to 7,456 s each on 4 vCPUs (AMD EPYC, Intel Xeon).", "r²SCAN relaxation, 126 runs (162 atoms): 112 to 1,014 s each on 16 vCPUs (AMD EPYC, Intel Xeon).", "HSE06 single point, 4 runs (162 atoms): 435 to 557 s each on 16 vCPUs (AMD EPYC)."]}